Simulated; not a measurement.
{"formula": "LiZnPO4", "space_group": "Cc", "property": "relaxed structure and ground state", "method": {"name": "PBEsol", "program": "dft", "in_general": "The crystal is relaxed with density functional theory in a plane-wave PAW code, using PBEsol, a GGA functional, with spin. DFT starts from a learned potential's guess (PET-MAD or PET-OMat) where that lies near the starting structure, and from the starting structure too where the guess goes far. A few collinear magnetic orders are tried wherever a moment survives, and the relaxation keeps the starting symmetry unless such an order lowers it. All this is at 0 K, for perfectly ordered crystals, without zero-point energy, spin–orbit coupling, a Hubbard U or long-range dispersion forces."}, "structure": {"cell": {"a": 17.267, "b": 9.754, "c": 17.144, "beta": 111.02}, "sites": [["Li", "4a", 0, 0.0307, 0], ["Li", "4a", 0.0273, 0.44, 0.4979], ["Li", "4a", 0.0345, 0.3184, 0.7479], ["Li", "4a", 0.0658, 0.2131, 0.2495], ["Li", "4a", 0.2466, 0.2836, 0.9984], ["Li", "4a", 0.2807, 0.1936, 0.4983], ["Li", "4a", 0.285, 0.0691, 0.7486], ["Li", "4a", 0.3151, 0.4622, 0.2495], ["Zn", "4a", 0.1216, 0.2149, 0.6228], ["Zn", "4a", 0.1536, 0.3154, 0.123], ["Zn", "4a", 0.1604, 0.4391, 0.3729], ["Zn", "4a", 0.1856, 0.0323, 0.8721], ["Zn", "4a", 0.3721, 0.0343, 0.1224], ["Zn", "4a", 0.4029, 0.432, 0.6234], ["Zn", "4a", 0.4081, 0.3083, 0.8727], ["Zn", "4a", 0.4385, 0.216, 0.3731], ["P", "4a", 0.1896, 0.0301, 0.0605], ["P", "4a", 0.2168, 0.4395, 0.5617], ["P", "4a", 0.2193, 0.3098, 0.81], ["P", "4a", 0.2491, 0.2177, 0.3114], ["P", "4a", 0.4374, 0.2813, 0.0602], ["P", "4a", 0.4684, 0.19, 0.5621], ["P", "4a", 0.471, 0.0603, 0.8098], ["P", "4a", 0.4973, 0.4691, 0.3115], ["O", "4a", 0.0102, 0.1875, 0.8247], ["O", "4a", 0.0161, 0.2527, 0.6372], ["O", "4a", 0.0447, 0.4039, 0.0773], ["O", "4a", 0.0505, 0.3532, 0.3259], ["O", "4a", 0.0753, 0.0301, 0.3001], ["O", "4a", 0.1125, 0.0341, 0.572], ["O", "4a", 0.1385, 0.3512, 0.5478], ["O", "4a", 0.1451, 0.4089, 0.7934], ["O", "4a", 0.1707, 0.2522, 0.2344], ["O", "4a", 0.1747, 0.1863, 0.0462], ["O", "4a", 0.2, 0.4712, 0.9823], ["O", "4a", 0.2071, 0.0323, 0.4854], ["O", "4a", 0.2035, 0.2128, 0.7343], ["O", "4a", 0.2296, 0.218, 0.8871], ["O", "4a", 0.2346, 0.4623, 0.1372], ["O", "4a", 0.2353, 0.2819, 0.3884], ["O", "4a", 0.2599, 0.0609, 0.325], ["O", "4a", 0.2674, 0.0002, 0.1393], ["O", "4a", 0.2933, 0.346, 0.5771], ["O", "4a", 0.2991, 0.3955, 0.8264], ["O", "4a", 0.3274, 0.2761, 0.2994], ["O", "4a", 0.3606, 0.2174, 0.0725], ["O", "4a", 0.3899, 0.1014, 0.5468], ["O", "4a", 0.3961, 0.1578, 0.7935], ["O", "4a", 0.4192, 0.4984, 0.7338], ["O", "4a", 0.4247, 0.4381, 0.0474], ["O", "4a", 0.4516, 0.2218, 0.9824], ["O", "4a", 0.4546, 0.0368, 0.2341], ["O", "4a", 0.4542, 0.283, 0.4848], ["O", "4a", 0.4836, 0.0305, 0.3879], ["O", "4a", 0.4813, 0.4677, 0.8874], ["O", "4a", 0.4845, 0.2858, 0.6385]], "relaxed_in": "PBEsol", "starting_structure": "a measured one from the Crystallography Open Database", "before_relaxation": {"space_group": "Cc", "cell": {"a": 17.266, "b": 9.738, "c": 17.092, "beta": 111.03}, "sites": [["Li", "4a", 0, 0.031, 0], ["Li", "4a", 0.0293, 0.44, 0.4989], ["Li", "4a", 0.0356, 0.319, 0.7464], ["Li", "4a", 0.0679, 0.215, 0.2484], ["Li", "4a", 0.2471, 0.285, 0.9992], ["Li", "4a", 0.2838, 0.191, 0.4938], ["Li", "4a", 0.2854, 0.071, 0.7476], ["Li", "4a", 0.3157, 0.46, 0.2483], ["Zn", "4a", 0.1221, 0.2136, 0.6281], ["Zn", "4a", 0.1544, 0.3172, 0.1271], ["Zn", "4a", 0.1615, 0.4375, 0.3762], ["Zn", "4a", 0.187, 0.0344, 0.8756], ["Zn", "4a", 0.3726, 0.036, 0.1266], ["Zn", "4a", 0.4036, 0.4303, 0.6276], ["Zn", "4a", 0.4088, 0.3107, 0.8759], ["Zn", "4a", 0.4402, 0.2149, 0.3765], ["P", "4a", 0.1895, 0.0307, 0.0626], ["P", "4a", 0.2177, 0.4367, 0.5641], ["P", "4a", 0.2205, 0.3113, 0.8123], ["P", "4a", 0.2504, 0.2164, 0.3139], ["P", "4a", 0.4376, 0.283, 0.0622], ["P", "4a", 0.4686, 0.188, 0.5646], ["P", "4a", 0.4713, 0.0624, 0.8121], ["P", "4a", 0.4988, 0.4687, 0.3136], ["O", "4a", 0.0114, 0.1869, 0.8271], ["O", "4a", 0.0153, 0.2495, 0.6387], ["O", "4a", 0.0448, 0.4043, 0.0798], ["O", "4a", 0.0503, 0.352, 0.3279], ["O", "4a", 0.0768, 0.0291, 0.3028], ["O", "4a", 0.1136, 0.0322, 0.5742], ["O", "4a", 0.1401, 0.3489, 0.5498], ["O", "4a", 0.1464, 0.4101, 0.7956], ["O", "4a", 0.1727, 0.2503, 0.2373], ["O", "4a", 0.1744, 0.1859, 0.0493], ["O", "4a", 0.2001, 0.472, 0.9823], ["O", "4a", 0.2051, 0.033, 0.4848], ["O", "4a", 0.2047, 0.2149, 0.737], ["O", "4a", 0.2314, 0.217, 0.8909], ["O", "4a", 0.2351, 0.465, 0.1395], ["O", "4a", 0.2383, 0.283, 0.3922], ["O", "4a", 0.2611, 0.0607, 0.3275], ["O", "4a", 0.2669, 0.0009, 0.141], ["O", "4a", 0.2934, 0.3449, 0.5796], ["O", "4a", 0.2993, 0.397, 0.8293], ["O", "4a", 0.328, 0.2743, 0.3016], ["O", "4a", 0.361, 0.2195, 0.0747], ["O", "4a", 0.391, 0.1002, 0.5491], ["O", "4a", 0.3967, 0.1595, 0.7953], ["O", "4a", 0.4207, 0.4997, 0.7369], ["O", "4a", 0.4252, 0.4388, 0.0495], ["O", "4a", 0.453, 0.226, 0.9884], ["O", "4a", 0.4561, 0.0346, 0.237], ["O", "4a", 0.4561, 0.277, 0.4912], ["O", "4a", 0.4825, 0.024, 0.3884], ["O", "4a", 0.4821, 0.473, 0.888], ["O", "4a", 0.4835, 0.2826, 0.6402]]}}, "values": {"volume_Å3_per_atom": 12.03, "density_g_per_cm3": 3.3, "formation_energy_eV_per_atom": -2.195, "band_gap_eV": 4.3, "least_direct_gap_eV": 4.34, "magnetic_order": "none"}, "measured": ["The calculation began from the structure of COD 1529902 (Comptes Rendus Hebdomadaires des Seances de l'Academie des Sciences, Serie C, Sciences Chimiques (1966-) 309 199 1989)."], "notes_on_the_results": {"notes": ["Relaxed LiZnPO₄: space group Cc, 112 atoms in the primitive cell, 12.03 Å³ per atom, 3.30 g/cm³", "Neighbours: Li1, Li2, Li5, Li6 and Li8 have 4 O at 1.93 to 2.03 Å [LiO₄, with angles of 99 to 130°]. Li3, Li4 and Li7 have 4 O at 1.91 to 1.99 Å [LiO₄ tetrahedron, angles 103 to 116°]. Zn1, Zn2, Zn3, Zn4, Zn5, Zn6, Zn7 and Zn8 have 4 O at 1.92 to 1.97 Å [ZnO₄ tetrahedron, angles 100 to 128°]. P1, P2, P3, P4, P5, P6, P7 and P8 have 4 O at 1.55 to 1.56 Å. O1, O2, O3, O4, O5, O6, O7, O8, O9, O10, O11, O12, O13, O14, O15, O16, O17, O18, O19, O20, O21, O22, O23, O24, O25, O26, O27, O28, O29, O30, O31 and O32 have 1 P at 1.55 to 1.56 Å, 1 Zn at 1.92 to 1.97 Å and 1 Li at 1.91 to 2.03 Å. The shortest Li–Zn distance is 3.08 Å.", "Formation energy: −2.195 eV per atom, from bcc Li (space group Im-3m), hcp Zn (space group P6_3/mmc), black P (space group Cmce; measured enthalpies usually start from red P or else from white P, which lies higher) and O₂ molecules.", "Magnetism: no moments survive from a start with parallel spins.", "Band gap (PBEsol): 4.30 eV, indirect, from a point near k = (0, 0.42, 0) to Γ. At their nearest, the two edges' k-points lie 0.27 Å⁻¹ apart. The least direct gap is 4.34 eV, at Γ. Here k is in the reciprocal axes of the conventional cell."]}, "run_times": {"this_calculation": ["The learned potential PET-MAD, first guess at the structure, which DFT may not use (112 atoms): 46 s on 4 vCPUs (AMD EPYC).", "PBEsol single point, 2 runs (112 atoms): 48 s (32 k-points) and 63 s (15 k-points, spin-polarised) on 16 vCPUs (AMD EPYC).", "PBEsol relaxation (112 atoms, 15 k-points, 6 steps): 77 s on 16 vCPUs (Intel Xeon).", "PBEsol single point with band energies, 2 runs (112 atoms, 15 k-points): 55 s (bands at 13 k-points) and 2.7 min (bands at 33 k-points) on 16 vCPUs.", "Together these used 1.9 vCPU-hours."]}}